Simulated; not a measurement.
{"formula": "KLiMnSe2", "space_group": "I-4m2", "property": "Bader charges", "method": {"name": "r²SCAN, with Bader's analysis of the density", "program": "our DFT code", "known_error": "In our tests on over 100 crystals, our DFT code's and VASP's mean charges of an element differed by 0.01 e in the median, and by about 0.3 e at most, in perchlorates, where our DFT code's match a calculation with all the electrons."}, "notes": ["A Bader charge is not an oxidation state: in a salt it's usually smaller, and in an alloy it also counts how the atoms share the space.", "Our own script averages the atoms' charges, and gives any maximum of the density on a bond between two like atoms of a non-metal or metalloid to those atoms.", "The remaining notes are on the crystal's structure and ground state.", "r²SCAN can choose the wrong magnetic order, or give one to a crystal that really has none."], "caution": "The crystal's structure or ground state is in some doubt; see the notes after the results.", "structure": {"cell": {"a": 4.188, "c": 13.765}, "sites": [["K", "2a", 0, 0, 0], ["Li", "2c", 0, 0.5, 0.25], ["Mn", "2d", 0, 0.5, 0.75], ["Se", "4e", 0, 0, 0.3547]], "relaxed_in": "r²SCAN", "starting_structure": "a calculated one, made by putting other elements into a structure from the Materials Project or the Crystallography Open Database and relaxing it with the learned potential PET-OMat"}, "values": {"mean_charges_e": {"K": 0.84, "Li": 0.87, "Mn": 1.01, "Se": -1.36}, "mean_basin_volumes_Å3": {"K": 22.8, "Li": 3.5, "Mn": 15.2, "Se": 39.7}}, "ground_state": {"method": "r²SCAN", "program": "our DFT code", "energy_above_hull_meV_per_atom": 0, "magnetic_order": "antiferromagnetic"}, "notes_on_the_results": {"notes": ["The remaining notes are on the crystal's structure and ground state.", "Without a U, the gap in r²SCAN of a compound with moments on an open d shell can be several times too narrow."]}, "run_times": {"this_property": ["Our DFT code, r²SCAN single point with Bader charges (10 atoms, 160 k-points, spin-polarised): 87 s on 4 vCPUs (Intel Xeon)."]}}